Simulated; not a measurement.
{"formula": "Ca2(O2)F2", "space_group": "C2/m", "property": "phonon spectrum", "method": {"name": "harmonic phonons by finite displacements in r²SCAN", "program": "The DFT code for the forces and phonopy 4.13 for the interpolation, with our own scripts for the force constants and sums", "known_error": "In our tests of r²SCAN on insulators without moments, the highest optical frequency at Γ, without any longitudinal shift, was typically 1.3% from the measured one (91 crystals) and the entropy at 298 K 1.2% (62), with nine in ten within about 6 and 4%, but one soft polar mode was 30% too low."}, "notes": ["The force constants are from frozen waves at 14 distinct wavevectors, on a superlattice that is at least 14 Å across.", "The LO–TO splitting is from Born charges and ε∞ found by perturbation theory with r²SCAN.", "The sums over the modes are given whether or not the crystal survives to each temperature, and leave out anharmonicity and thermal expansion.", "An instability between the calculated wavevectors could be missed, as could a weak one to a uniform strain.", "The Debye temperature is that of a Debye spectrum with the same mean frequency, and can lie far from the usual one, which rests on the sound waves.", "The dispersion's lines are in the reciprocal axes of the conventional cell, and run from Γ up to the wave that doubles the primitive cell. A point with * is interpolated, which is least sure for the lowest branches, and can make a real mode imaginary. At ζ = 0 the longitudinal modes have their shift for that direction.", "Wavevectors q are in the reciprocal axes of the conventional cell.", "The remaining notes are on the crystal's structure and ground state.", "The gap in r²SCAN is typically 20 to 30% too narrow, by our tests."], "values": {"has_imaginary_modes": false, "highest_frequency_cm-1": 898, "optical_frequencies_at_gamma_cm-1": [146, 164, 251, 270, 271, 276, 278, 287, 296, 315, 338, 339, 365, 373, 896], "frequencies_at_zone_boundary_cm-1": {"q = (0, 0, 1/2)": [95, 95, 103, 124, 165, 182, 268, 270, 277, 289, 303, 316, 326, 328, 354, 435, 447, 896], "q = (1/2, 1/2, 1/2)": [133, 152, 184, 184, 192, 206, 211, 271, 282, 303, 308, 316, 320, 339, 345, 360, 399, 897], "q = (1, 0, 0)": [142, 147, 171, 201, 219, 228, 232, 268, 280, 281, 287, 320, 327, 327, 339, 368, 372, 898], "q = (1/2, 1/2, 0)": [145, 163, 184, 192, 208, 229, 239, 254, 262, 276, 283, 301, 320, 327, 351, 390, 404, 897], "q = (1, 0, 1/2)": [161, 172, 173, 197, 200, 237, 240, 247, 280, 282, 286, 313, 325, 338, 343, 343, 384, 898]}, "dispersion_cm-1": {"(ζ, 0, 0)": {"ζ = 0": [0, 0, 0, 146, 164, 255, 271, 276, 278, 287, 296, 315, 338, 339, 344, 373, 488, 896], "ζ = 1/4*": [49, 54, 89, 152, 180, 242, 257, 273, 274, 282, 305, 321, 332, 337, 346, 367, 478, 897], "ζ = 1/2": [97, 108, 169, 172, 206, 209, 246, 259, 269, 282, 293, 327, 332, 333, 343, 355, 452, 897], "ζ = 3/4*": [131, 147, 171, 190, 219, 237, 241, 245, 267, 283, 284, 321, 328, 332, 337, 354, 412, 897], "ζ = 1": [142, 147, 171, 201, 219, 228, 232, 268, 280, 281, 287, 320, 327, 327, 339, 368, 372, 898]}, "(0, ζ, 0)": {"ζ = 0": [0, 0, 0, 146, 164, 251, 270, 271, 278, 281, 296, 315, 338, 339, 365, 373, 482, 896], "ζ = 1/4*": [70, 93, 141, 179, 186, 222, 239, 254, 275, 291, 305, 305, 328, 332, 361, 384, 457, 897], "ζ = 1/2": [136, 161, 192, 203, 204, 231, 242, 243, 266, 277, 305, 305, 319, 320, 351, 388, 390, 898], "ζ = 3/4*": [155, 179, 182, 206, 212, 242, 245, 251, 270, 274, 285, 300, 321, 340, 346, 352, 384, 898], "ζ = 1": [142, 147, 171, 201, 219, 228, 232, 268, 280, 281, 287, 320, 327, 327, 339, 368, 372, 898]}, "(0, 0, ζ)": {"ζ = 0": [0, 0, 0, 146, 164, 263, 271, 276, 276, 287, 296, 315, 338, 339, 352, 373, 472, 896], "ζ = 1/8*": [27, 29, 45, 143, 160, 258, 270, 275, 276, 288, 297, 316, 326, 337, 358, 383, 470, 896], "ζ = 1/4*": [52, 57, 89, 133, 151, 240, 269, 272, 276, 288, 300, 317, 318, 335, 358, 404, 464, 896], "ζ = 3/8*": [77, 82, 118, 125, 142, 210, 268, 270, 277, 289, 302, 316, 322, 332, 355, 423, 455, 896], "ζ = 1/2": [95, 95, 103, 124, 165, 182, 268, 270, 277, 289, 303, 316, 326, 328, 354, 435, 447, 896]}}, "density_of_states": {"bin_width_cm-1": 50, "percent_of_modes": [0, 2, 7, 14, 15, 22, 19, 10, 4, 1, 0, 0, 0, 0, 0, 0, 0, 6]}, "mean_frequency_cm-1": 299, "mean_frequency_by_element_cm-1": {"Ca": 232, "O": 392, "F": 273}, "debye_temperature_of_the_mean_frequency_K": 573, "widest_gap_cm-1": 390, "branch_groups": [{"branches": 17, "range_cm-1": [0, 506], "kinetic_energy_percent": {"Ca": 35, "F": 35, "O": 29}}, {"branches": 1, "range_cm-1": [896, 898], "kinetic_energy_percent": {"O": 100}}], "zero_point_energy_meV_per_atom": 55.6, "vibrational_free_energy_meV_per_atom": {"50 K": 55, "100 K": 54, "200 K": 45, "298 K": 28, "600 K": -65, "1000 K": -245}, "vibrational_entropy_J_per_K_mol_atoms": {"50 K": 0.7, "100 K": 4.1, "200 K": 13.4, "298 K": 21.1, "600 K": 36.8, "1000 K": 49.1}, "isochoric_heat_capacity_J_per_K_mol_atoms": {"50 K": 2.0, "100 K": 8.8, "200 K": 17.5, "298 K": 20.8, "600 K": 23.7, "1000 K": 24.5}, "isochoric_specific_heat_at_298_K_J_per_g_K": 0.831, "mean_on_site_force_constant_N_per_m": {"Ca": 143, "O": 198, "F": 90}, "rms_displacement_along_one_axis_at_298_K_Å": {"Ca": 0.079, "O": 0.09, "F": 0.093}, "rms_displacement_along_one_axis_at_0_K_Å": {"Ca": 0.046, "O": 0.06, "F": 0.061}, "rms_displacement_by_axis_at_298_K_Å": {"Ca": {"a": 0.078, "b": 0.08, "c": 0.079}, "O": {"a": 0.087, "b": 0.095, "c": 0.089}, "F": {"a": 0.095, "b": 0.091, "c": 0.094}}}, "structure": {"cell": {"a": 6.399, "b": 3.93, "c": 6.289, "beta": 97.87}, "sites": [["Ca", "4i", 0.2046, 0, 0.254], ["O", "4i", 0.4294, 0, 0.5849], ["F", "4i", 0.1573, 0, 0.8716]], "relaxed_in": "r²SCAN", "starting_structure": "a calculated one from the Open Quantum Materials Database"}, "ground_state": {"method": "r²SCAN", "program": "dft", "energy_above_hull_meV_per_atom": 5, "magnetic_order": "none"}, "notes_on_the_results": {"notes": ["The optical frequencies at Γ are without the shift of the longitudinal modes, which takes none above the highest.", "The zone's boundary is listed only where a wave doubles the cell. The softest mode there has 61% of its kinetic energy on Ca, 26% on O and 13% on F, and moves the atoms mostly along a."]}, "run_times": {"this_property": ["r²SCAN single point, 107 runs: from 7 s (6 atoms, 128 k-points) to 24 s (24 atoms, 32 k-points) on 4 vCPUs (AMD EPYC), summing to 31 min.", "r²SCAN DFPT permittivity and Born charges with their ground state (6 atoms, 108 k-points, further k-points of its own for the field's response): 12 s on 4 vCPUs (AMD EPYC).", "phonopy, phonon spectrum and thermal properties from given force constants (6 atoms): 3 s on 4 vCPUs (Intel Xeon).", "phonopy, phonon density of states from given force constants (6 atoms): 3 s on 4 vCPUs (Intel Xeon).", "phonopy, phonon dispersion from given force constants (6 atoms): 2 s on 4 vCPUs (Intel Xeon).", "Together these used 2.1 vCPU-hours."]}}